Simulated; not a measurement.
{"formula": "CaFeTeO6", "space_group": "P312", "property": "effective masses", "method": {"name": "r²SCAN+U without spin–orbit coupling or phonons, as the bare bands' conductivity masses, averaged over each edge's carriers at 300 K", "program": "The DFT code and BoltzTraP2 26.3.1"}, "notes": ["A carrier's mass is the harmonic mean over directions.", "The distance to the next band is the least at one k-point, among the states within 0.1 eV of the edge.", "The masses are averaged over magnetic domains.", "A density-of-states mass is that of one band with both spins which would hold as many carriers.", "The moments are held in their order, which a real crystal may have lost at 300 K. Another order, even of nearly the same energy, can halve or double a heavy mass.", "These masses can depend strongly on the U, and with the same U two codes differed by a quarter in one of our tests. Real carriers in such a crystal may hop as small polarons, which are left out.", "The remaining notes are on the crystal's structure and ground state.", "In our tests on oxides, the gap in r²SCAN with a U missed measured ones by 0.5 eV on average, and was about as often too wide as too narrow.", "r²SCAN+U can choose the wrong magnetic order, or give one to a crystal that really has none."], "caution": "Some of these results are doubtful; see the notes after them.", "structure": {"cell": {"a": 5.108, "c": 5.048}, "sites": [["Ca", "1a", 0, 0, 0], ["Fe", "1d", "1/3", "2/3", 0.5], ["Te", "1f", "2/3", "1/3", 0.5], ["O", "6l", 0.3739, 0.0032, 0.7125]], "relaxed_in": "r²SCAN+U (U = 2.5 eV on Fe)", "starting_structure": "a calculated one, made by putting other elements into a structure from the Materials Project or the Crystallography Open Database and relaxing it with the learned potential PET-OMat"}, "values": {"electron_mass_mₑ": 2.9, "electron_masses_by_direction_mₑ": {"in the ab plane": 2.6, "along c": 3.9}, "electron_density_of_states_mass_mₑ": 2.0, "effective_density_of_conduction_states_at_300_K_per_cm3": 6.9e+19, "conduction_bottom_at": "L", "distance_to_the_next_conduction_band_of_its_spin_eV": 3.85, "distance_to_the_conduction_bottom_of_the_other_spin_eV": 1.22, "hole_mass_mₑ": 4.2, "hole_masses_by_direction_mₑ": {"in the ab plane": 3.2, "along c": 11}, "hole_density_of_states_mass_mₑ": 3.1, "effective_density_of_valence_states_at_300_K_per_cm3": 1.4e+20, "valence_top_at": "A", "distance_to_the_next_valence_band_of_its_spin_eV": 0.9, "distance_to_the_valence_top_of_the_other_spin_eV": 0.79}, "ground_state": {"method": "r²SCAN+U", "program": "dft", "energy_above_hull_meV_per_atom": 33, "magnetic_order": "ferromagnetic", "kind_of_order_is_decided_in_this_method": false}, "notes_on_the_results": {"notes": ["The gap of these bands, 0.49 eV, is well under HSE06's, 1.62, but HSE06 can overstate the gaps of such compounds, so either may be the nearer.", "The real crystal may be a metal, without these band edges.", "The remaining notes are on the crystal's structure and ground state.", "The magnetic order is undecided, since the lowest states are too close to rank with confidence.", "A distortion to a lower symmetry strains the crystal by up to 2.7% and shifts atoms by up to 0.07 Å, which is averaged out in the structure that is given."], "on_the_method": {"known_error": "We have no test on magnets or on bands as narrow as its holes', whose masses depend strongly on the functional and the U, and whose real carriers often hop as small polarons."}}, "run_times": {"this_property": ["r²SCAN+U single point with band energies, 5 runs (9 atoms, 360 k-points, spin-polarised): from 20 s (bands at 129 k-points) to 30 s (bands at 298 k-points) on 16 vCPUs (AMD EPYC), summing to 2.1 min.", "BoltzTraP2, band interpolation and Boltzmann transport (9 atoms, 2 bands, 470 irreducible k-points): 9 s on 4 vCPUs (AMD EPYC).", "Together these used 35 vCPU-minutes."]}}